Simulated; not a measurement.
{"material": "amorphous Zn₇₅Si₁₄Ga₁₁ oxide", "family": "amorphous oxide semiconductors", "design": {"base": "Zn", "second": "Ga", "second_percent": 11, "third": "Si", "third_percent": 14, "fourth": null, "fourth_percent": 0}, "nominal_atomic_percent": {"Ga": 5.01, "O": 54.44, "Si": 6.38, "Zn": 34.17}, "method": "One cell of this glass, which learned potentials quenched from the melt and DFT then relaxed. One cell's values scatter about the glass's. Springs kept the hot anions from pairing. So fast a quench leaves more disorder than a real glass has, and the composition may really crystallise or unmix. VASP then calculated the cells in r²SCAN+rVV10 at one k-point, without spin. A cell counts as relaxed if no force is over 0.15 eV/Å. A learned potential proposes how the ions follow a strain or a field, and directions in which it slides are pinned. That can leave one cell's modulus a fifth too high. The moduli are Voigt's averages, an upper bound. Neighbours are counted within 1.32 times the cation's usual distance to its three nearest anions, and their means are over the cations. The mean bond length averages each kind of bond's median. The formation energy is from the elements' crystals and molecules, whose runs had their own cutoff and k-meshes, with no correction. The electrons' responses are plain r²SCAN's. ε∞ is from our DFT code, by perturbation theory on a 3×3×3 mesh, with the cells as VASP had relaxed them. The ions' part of κ is VASP's, with Born charges from a finite field at one k-point. The spectrum is VASP's, of independent electrons on a 3×3×3 mesh, with the empty bands raised by HSE06's shift. Tauc's line is fitted where α is 30,000 to 200,000 per cm, and no gap is given where it ends well below the cells' lowest transitions. The index is at 633 nm, from our DFT code's ε∞, with that spectrum's dispersion.", "check_against_measurements": {"summary": "Against measurements on dense films and bulk glasses of oxides and oxynitrides, this method's mean error, and its root-mean-square error in a change, were: density 1% low and 5% (45 cases); Young's modulus 18% low and 21% (29 cases); index 1% high and 3% (34 cases); dielectric constant κ 3% low and 37% (76 cases); Tauc gap 13% low and 23% (31 cases, and 1 with no value). Over amorphous materials of all sorts, they were 1% high and 2% for 50 bond lengths, and 1% high and 13% for 53 coordination numbers. No formation energy or thermal conductivity was compared. Those cases had ε∞ from VASP's finite field at one k-point, so the index and κ with our DFT code's ε∞ haven't been compared with measurements.", "properties": {"density": {"bar": "met", "least_change_taken_as_resolved": "12%"}, "Young's modulus": {"bar": "missed, with an error in a change of 21% (23% among films), against a bar of 11% and 64% for predicting no change", "least_change_taken_as_resolved": "26%"}, "refractive index": {"bar": "missed, with an error in a change of 4.1% among films, against a bar of 3.5% and 19% for predicting no change", "least_change_taken_as_resolved": "7%"}, "dielectric constant κ": {"bar": "missed, with an error in a change of 37% (45% among films), against a bar of 15% and 90% for predicting no change", "least_change_taken_as_resolved": "57%"}, "mean bond length": {"bar": "missed, with an error in a change of 2.7% among films, against a bar of 2% and 22% for predicting no change", "least_change_taken_as_resolved": "4%"}, "mean coordination number": {"bar": "missed, with an error in a change of 13% (15% among films), against a bar of 10% and 69% for predicting no change", "least_change_taken_as_resolved": "17%"}}}, "atoms_in_the_cell": {"Ga": 4, "O": 54, "Si": 7, "Zn": 34}, "density_g_per_cm3": 4.968, "youngs_modulus_gpa": 97.18, "mean_coordination": 4.244, "mean_bond_length_angstrom": 1.934, "formation_energy_ev_per_atom": -1.908, "static_dielectric_constant": 10.867, "refractive_index": 1.928, "bulk_modulus_gpa": 104.758, "shear_modulus_gpa": 36.116, "electronic_dielectric_constant": 3.593, "hse06_gap_between_levels_at_gamma_ev": 3.137, "failures": [], "structure_from_the_learned_potential": {"cubic_cell_side_angstrom": 10.615, "positions_angstrom": {"Ga": [[3.441, 9.209, 2.382], [2.391, 2.416, 6.233], [6.305, 10.088, 3.524], [8.876, 10.452, 5.156]], "O": [[2.017, 8.203, 6.965], [1.651, 5.656, 7.621], [8.755, 1.691, 5.006], [9.293, 6.666, 3.883], [9.723, 7.463, 7.289], [10.455, 9.543, 5.459], [10.34, 8.257, 1.32], [5.555, 9.182, 5.218], [5.735, 5.473, 0.972], [0.642, 3.327, 9.928], [1.499, 5.026, 1.486], [2.903, 7.789, 1.309], [6.911, 6.646, 6.588], [4.187, 9.225, 10.196], [9.157, 2.201, 1.748], [3.744, 6.689, 9.543], [7.13, 0.362, 1.81], [1.0, 0.528, 0.466], [10.416, 4.095, 3.865], [8.742, 9.429, 9.775], [0.794, 2.273, 7.03], [7.898, 4.468, 4.271], [3.788, 6.413, 6.109], [9.041, 5.036, 1.811], [5.287, 8.99, 2.393], [0.571, 0.553, 3.233], [5.642, 3.829, 5.711], [9.005, 1.881, 8.439], [9.655, 4.493, 7.034], [3.832, 2.634, 7.314], [8.074, 10.054, 6.818], [8.031, 9.447, 3.871], [5.773, 8.408, 8.204], [6.656, 2.817, 2.543], [4.022, 10.385, 7.825], [0.468, 10.41, 8.499], [2.816, 8.827, 4.041], [5.15, 4.81, 8.151], [1.245, 6.448, 5.166], [5.636, 1.026, 4.374], [4.194, 3.229, 0.045], [3.036, 0.419, 2.202], [6.303, 2.498, 8.017], [7.538, 7.69, 1.166], [5.23, 6.283, 3.826], [10.474, 6.298, 9.946], [3.878, 3.536, 3.16], [6.134, 0.087, 9.507], [7.966, 5.181, 9.329], [2.262, 3.92, 5.147], [1.755, 8.463, 9.687], [1.489, 2.573, 1.942], [2.873, 0.923, 5.2], [7.135, 2.419, 0.047]], "Si": [[1.472, 0.954, 1.918], [2.207, 6.68, 6.468], [5.218, 3.452, 7.27], [5.037, 9.659, 8.88], [7.562, 1.936, 1.531], [3.161, 7.951, 10.322], [9.147, 5.084, 3.451]], "Zn": [[0.725, 7.266, 8.492], [6.874, 2.668, 4.494], [4.522, 0.076, 5.905], [0.529, 4.66, 5.781], [9.499, 2.543, 6.654], [0.348, 1.668, 8.946], [4.087, 4.764, 4.716], [8.919, 8.18, 2.629], [7.253, 9.581, 0.492], [1.891, 4.13, 3.175], [7.905, 0.342, 8.613], [6.878, 8.567, 6.518], [7.868, 3.322, 9.028], [6.652, 5.675, 5.01], [0.868, 6.743, 1.153], [5.418, 1.992, 9.77], [0.103, 9.627, 10.475], [1.525, 10.119, 4.668], [8.427, 5.987, 7.61], [5.776, 7.074, 2.098], [0.14, 4.716, 8.703], [2.195, 9.779, 8.077], [10.367, 3.729, 1.04], [9.068, 7.536, 10.399], [2.324, 3.542, 0.338], [5.091, 6.655, 7.676], [4.645, 5.063, 9.997], [10.279, 7.552, 5.361], [4.299, 7.781, 4.712], [3.911, 1.664, 3.582], [7.618, 5.489, 0.559], [5.173, 3.817, 1.808], [9.999, 2.117, 3.501], [9.824, 9.368, 7.561]]}}, "structure_relaxed_by_dft": {"cubic_cell_side_angstrom": 10.599, "positions_angstrom": {"Ga": [[3.424, 9.187, 2.369], [2.384, 2.408, 6.229], [6.288, 10.069, 3.522], [8.857, 10.437, 5.146]], "O": [[2.04, 8.199, 6.945], [1.651, 5.649, 7.61], [8.736, 1.695, 4.994], [9.284, 6.665, 3.874], [9.714, 7.455, 7.283], [10.437, 9.53, 5.462], [10.335, 8.257, 1.32], [5.543, 9.164, 5.212], [5.713, 5.466, 0.965], [0.648, 3.325, 9.918], [1.503, 5.019, 1.489], [2.894, 7.751, 1.304], [6.9, 6.642, 6.574], [4.172, 9.21, 10.189], [9.147, 2.202, 1.742], [3.748, 6.679, 9.509], [7.118, 0.366, 1.81], [1.001, 0.535, 0.448], [10.405, 4.093, 3.863], [8.727, 9.41, 9.753], [0.78, 2.276, 7.021], [7.888, 4.469, 4.266], [3.796, 6.396, 6.1], [9.03, 5.034, 1.804], [5.273, 8.977, 2.377], [0.563, 0.533, 3.224], [5.639, 3.816, 5.697], [9.001, 1.883, 8.438], [9.627, 4.493, 7.023], [3.831, 2.622, 7.308], [8.053, 10.056, 6.813], [8.014, 9.416, 3.866], [5.787, 8.395, 8.218], [6.645, 2.82, 2.539], [4.029, 10.372, 7.816], [0.474, 10.396, 8.484], [2.802, 8.8, 4.031], [5.161, 4.796, 8.133], [1.249, 6.436, 5.151], [5.623, 1.027, 4.375], [4.183, 3.211, 0.043], [3.031, 0.42, 2.19], [6.311, 2.478, 7.995], [7.522, 7.678, 1.154], [5.215, 6.267, 3.805], [10.462, 6.278, 9.936], [3.869, 3.524, 3.16], [6.129, 0.087, 9.516], [7.945, 5.191, 9.322], [2.26, 3.919, 5.147], [1.746, 8.444, 9.671], [1.474, 2.569, 1.953], [2.865, 0.912, 5.198], [7.128, 2.426, 0.04]], "Si": [[1.464, 0.949, 1.911], [2.214, 6.669, 6.454], [5.221, 3.436, 7.253], [5.035, 9.646, 8.88], [7.551, 1.938, 1.527], [3.153, 7.93, 10.303], [9.137, 5.082, 3.445]], "Zn": [[0.724, 7.254, 8.48], [6.868, 2.67, 4.486], [4.533, 0.094, 5.908], [0.521, 4.652, 5.775], [9.466, 2.542, 6.644], [0.353, 1.662, 8.954], [4.082, 4.756, 4.712], [8.91, 8.179, 2.617], [7.232, 9.567, 0.49], [1.891, 4.125, 3.176], [7.889, 0.355, 8.608], [6.871, 8.557, 6.508], [7.867, 3.332, 9.013], [6.638, 5.677, 4.994], [0.87, 6.731, 1.143], [5.406, 1.987, 9.752], [0.095, 9.613, 10.457], [1.524, 10.094, 4.679], [8.407, 5.991, 7.607], [5.754, 7.066, 2.08], [0.138, 4.702, 8.685], [2.197, 9.772, 8.056], [10.35, 3.725, 1.037], [9.055, 7.513, 10.377], [2.324, 3.538, 0.349], [5.091, 6.65, 7.668], [4.642, 5.046, 9.971], [10.263, 7.541, 5.349], [4.29, 7.766, 4.701], [3.901, 1.657, 3.58], [7.596, 5.476, 0.571], [5.156, 3.817, 1.81], [9.989, 2.114, 3.498], [9.801, 9.364, 7.552]]}}, "run_times": ["r²SCAN response to a field in our DFT code, 4 runs (99 to 103 atoms): 24 to 29 s each on one H100."]}